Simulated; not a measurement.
{"formula": "SrYNiSe3", "space_group": "C2/m", "property": "band gap", "method": {"name": "HSE06, without phonons or spin–orbit coupling", "program": "dft", "known_error": "In our tests on 44 magnetic insulators of 3d metals, HSE06 missed the measured gap, mostly an edge of absorption, by 0.7 eV on average, and was usually too wide."}, "notes": ["Whether the gap is direct is judged in the zone of the magnetic cell, which is twice as large as the crystal's primitive cell and folds its bands.", "HSE06 can open a false gap in a magnetic chalcogenide, pnictide or intermetallic compound of V, Cr, Fe, Co or Ni that is really a metal, or make a real gap far too wide: in one of our tests three times the measured one.", "The remaining notes are on the crystal's structure and ground state.", "Without a U, r²SCAN can turn an insulating sulfide or selenide with moments into a metal, as r²SCAN did GaV₄S₈ in our tests, though most such metals had no gap in HSE06 either.", "r²SCAN can give a metal moments that are too large, or that the real one lacks, and can choose the wrong order."], "caution": "The crystal's structure or ground state is in some doubt; see the notes after the results.", "values": {"band_gap_eV": 1.3, "gap_type": "indirect", "least_direct_gap_eV": 1.43}, "structure": {"cell": {"a": 13.58, "b": 4.07, "c": 10.569, "beta": 93.14}, "sites": [["Sr", "4i", 0.249, 0, 0.265], ["Y", "2a", 0, 0, 0], ["Y", "2c", 0, 0, 0.5], ["Ni", "4i", 0.4776, 0, 0.7538], ["Se", "4i", 0.0786, 0, 0.7534], ["Se", "4i", 0.3629, 0, 0.9208], ["Se", "4i", 0.3639, 0, 0.5656]], "relaxed_in": "r²SCAN", "starting_structure": "a calculated one from the Alexandria database"}, "ground_state": {"method": "r²SCAN", "program": "dft", "energy_above_hull_meV_per_atom": 71, "band_gap_eV": 0.0, "magnetic_order": "antiferromagnetic", "kind_of_order_is_decided_in_this_method": false}, "notes_on_the_results": {"notes": ["The structure was relaxed as a metal's, since r²SCAN leaves it no gap.", "The remaining notes are on the crystal's structure and ground state.", "The crystal's relaxation began in space group Cmcm with 12 atoms in the primitive cell, and didn't keep that symmetry.", "The magnetic order is undecided, since the lowest states are too close to rank with confidence."]}, "run_times": {"this_property": ["HSE06 single point with band energies (24 atoms, 20 k-points, bands at 6 k-points, spin-polarised): 2.4 min on 32 vCPUs (AMD EPYC)."]}}